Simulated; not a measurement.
{"formula": "Ca8AgIn2", "space_group": "C2/m", "property": "electric field gradients and quadrupole couplings", "method": {"name": "r²SCAN", "program": "dft", "known_error": "In our tests on 74 crystals, 83 quadrupole couplings of various elements lay typically 10% from the measured ones, and within 25% four times in five, though small ones can be far off."}, "notes": ["The gradients are for atoms at rest. Vzz is the tensor's principal value of largest size. A coupling is the size of eQVzz/h, for the isotope's tabulated quadrupole moment Q (Stone, IAEA, INDC(NDS)-0833, 2021). A site's number counts its element's sites in the structure's order.", "Spin–orbit coupling is left out, which can move the gradients at and beside In. In our tests it moved some heavy elements' by next to nothing, and Bi's in Bi₂Se₃ by over half."], "caution": "Some of these results are doubtful; see the notes after them.", "structure": {"cell": {"a": 19.009, "b": 5.42, "c": 7.468, "beta": 109.09}, "sites": [["Ca", "4i", 0.0978, 0, 0.4424], ["Ca", "4i", 0.1608, 0, 0.9547], ["Ca", "4i", 0.2964, 0, 0.7042], ["Ca", "4i", 0.4756, 0, 0.2145], ["Ag", "2a", 0, 0, 0], ["In", "4i", 0.3193, 0, 0.2975]], "relaxed_in": "r²SCAN", "starting_structure": "a calculated one from the Alexandria database"}, "values": {"sites": {"Ca1": {"Vzz_1e21_V_per_m2": 1.93, "asymmetry": 0.69, "isotope": "43Ca", "quadrupole_coupling_size_MHz": 1.91, "highest_NQR_line_MHz": 0.388}, "Ca2": {"Vzz_1e21_V_per_m2": -0.84, "asymmetry": 0.17, "isotope": "43Ca", "quadrupole_coupling_size_MHz": 0.826, "highest_NQR_line_MHz": 0.177}, "Ca3": {"Vzz_1e21_V_per_m2": -0.75, "asymmetry": 0.98, "isotope": "43Ca", "quadrupole_coupling_size_MHz": 0.737, "highest_NQR_line_MHz": 0.142}, "Ca4": {"Vzz_1e21_V_per_m2": 1.53, "asymmetry": 0.88, "isotope": "43Ca", "quadrupole_coupling_size_MHz": 1.51, "highest_NQR_line_MHz": 0.296}, "Ag": {"Vzz_1e21_V_per_m2": -2.6, "asymmetry": 0.65}, "In": {"Vzz_1e21_V_per_m2": -8.21, "asymmetry": 0.41, "Vzz_axis": "along b", "isotope": "115In", "quadrupole_coupling_size_MHz": 153, "highest_NQR_line_MHz": 25.2}}}, "ground_state": {"method": "r²SCAN", "program": "dft", "energy_above_hull_meV_per_atom": 26, "magnetic_order": "none"}, "notes_on_the_results": {"notes": ["By Löwdin's projections, In's p orbital along the axis of Vzz holds 1.13 electrons, and the two across it 1.03 each on average. These counts move charge from anions to cations, so they compare only between sites with like neighbours, and to about 0.03 electron. In our tests an imbalance of under 0.2 electron followed the gradient poorly.", "At Ca1, Ca2, Ca3, Ca4 and Ag, a coarser mesh of k-points may change the gradient by up to a quarter, or by 0.04 × 10²¹ V/m² where it is small.", "Where the asymmetry is near 1, Vzz's sign and axis say little."]}, "run_times": {"this_property": ["r²SCAN single point with electric field gradients, 2 runs (11 atoms): 13 s (243 k-points) and 23 s (576 k-points) on 16 vCPUs (AMD EPYC).", "r²SCAN single point (11 atoms, 243 k-points): 20 s on 16 vCPUs (AMD EPYC).", "Together these used 15 vCPU-minutes."]}}